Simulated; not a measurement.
{"formula": "LaCuH4", "space_group": "P2_1/m", "property": "Bader charges", "method": {"name": "r²SCAN, with Bader's analysis of the density", "program": "our DFT code", "known_error": "In our tests on over 100 crystals, our DFT code's and VASP's mean charges of an element differed by 0.01 e in the median, and by about 0.3 e at most, in perchlorates, where our DFT code's match a calculation with all the electrons."}, "notes": ["Sites are numbered by element in the order of the structure's list, and are given only where an element's atoms differ by 0.05 e or more.", "A Bader charge is not an oxidation state: in a salt it's usually smaller, and in an alloy it also counts how the atoms share the space.", "Our own script averages the atoms' charges, and gives any maximum of the density on a bond between two like atoms of a non-metal or metalloid to those atoms.", "Electrons between the atoms, as in an electride, count as an atom's unless the density has a maximum there."], "structure": {"cell": {"a": 3.987, "b": 4.978, "c": 6.337, "beta": 107.2}, "sites": [["La", "2e", 0.3599, 0.25, 0.7317], ["Cu", "2e", 0.1466, 0.25, 0.1856], ["H", "2a", 0, 0, 0], ["H", "2e", 0.5605, 0.25, 0.1683], ["H", "4f", 0.1906, 0.0043, 0.3828]], "relaxed_in": "r²SCAN", "starting_structure": "a calculated one from the Alexandria database"}, "values": {"mean_charges_e": {"La": 1.78, "Cu": 0.25, "H": -0.51}, "charges_of_unlike_sites_e": {"H1": -0.43, "H2": -0.5, "H3": -0.55}, "mean_basin_volumes_Å3": {"La": 20.3, "Cu": 12.4, "H": 6.8}}, "ground_state": {"method": "r²SCAN", "program": "our DFT code", "energy_above_hull_meV_per_atom": 11, "magnetic_order": "none"}, "run_times": {"this_property": ["Our DFT code, r²SCAN single point with Bader charges (12 atoms, 728 k-points): 17 s on 16 vCPUs (Intel Xeon)."]}}